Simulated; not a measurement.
{"formula": "CaLaPt8B2", "space_group": "P6/mmm", "property": "orbital make-up of the electronic states", "method": {"name": "r²SCAN, with Löwdin's projections of the states", "program": "our DFT code", "known_error": "In our tests on 61 crystals, our DFT code and VASP agreed within 0.05 eV on a centre and 1 point on a share nine times in ten, but another choice of orbitals often changes a share by 10 to 60% of itself, and typically moves a centre by 0.1 eV, or by 0.3 for an early metal's d and 0.7 for a metal's p."}, "notes": ["Our DFT code projects the states on free atoms' orbitals, made orthogonal by Löwdin's method, and our own script averages over energy, so counts and shares are approximate.", "A shell's centre is the mean energy of the middle 80% of its filled states, over all its element's atoms, and its marks are the means around their 10% and 90% points. Its count includes its share of the bonds, so a formally empty shell has one too.", "Energies are from the Fermi level, and states are counted down to −12 eV, or −17 for La 5d and B 2p. A shell may have gaps between its marks, so its centre is a mean and needn't be a level. Weight in a distant band can pull a mark far out, and the centre too.", "Densities of states are of both spins, and are converged to about 5%, except beside narrow peaks and in dips. Those at the Fermi level are averaged over about 0.1 eV, so beside a steep edge they take in its tail.", "The rest of the states lies in shells that aren't named, such as most elements' outer s, or in no orbital, as between the atoms. Most metals' empty p shells aren't projected on, so their neighbours' counts and shares take in part of that weight.", "The empty d shell of Ca is projected on for the shares, and not for the counts.", "The d shells of Ca and La are wide enough to take in part of the neighbours' states, so their weight in the filled states and at the Fermi level can be too high.", "The f shell of La is empty in the free atom, so its count is mixed in from other states, and its weight in the filled states and at the Fermi level depends much on the projection.", "These states are calculated without spin–orbit coupling, which would split Pt 5d."], "values": {"filled_shells": {"La 5d": {"electrons_per_atom": 2.0, "centre_eV": -4.07, "lower_mark_eV": -8.1, "upper_mark_eV": -1.3}, "La 4f": {"electrons_per_atom": 0.2, "centre_eV": -3.03, "lower_mark_eV": -5.9, "upper_mark_eV": -1.0}, "Pt 5d": {"electrons_per_atom": 9.0, "centre_eV": -3.46, "lower_mark_eV": -6.1, "upper_mark_eV": -1.0}, "B 2p": {"electrons_per_atom": 2.5, "centre_eV": -5.23, "lower_mark_eV": -7.8, "upper_mark_eV": -1.2}}, "states_at_the_fermi_level_per_eV_per_atom": 0.34, "mean_states_per_eV_per_atom_in_ranges_from_the_fermi_level": {"−1.5 to 0 eV": 0.76, "−0.3 to 0 eV": 0.45, "0 to 0.3 eV": 0.29, "0 to 1.5 eV": 0.33}, "shares_at_the_fermi_level_percent": {"Pt 5d": 62, "B 2p": 9, "La 5d": 6, "Ca 3d": 3, "La 4f": 1, "the rest": 20}, "states_at_the_fermi_level_per_eV_per_atom_of_its_element": {"Ca 3d": 0.12, "La 5d": 0.23, "La 4f": 0.028, "Pt 5d": 0.32, "B 2p": 0.18}}, "structure": {"cell": {"a": 5.487, "c": 7.623}, "sites": [["Ca", "1a", 0, 0, 0], ["La", "1b", 0, 0, 0.5], ["Pt", "2c", "1/3", "2/3", 0], ["Pt", "6i", 0.5, 0, 0.2993], ["B", "2d", "1/3", "2/3", 0.5]], "relaxed_in": "r²SCAN", "starting_structure": "a calculated one from the Open Quantum Materials Database"}, "ground_state": {"method": "r²SCAN", "program": "our DFT code", "energy_above_hull_meV_per_atom": 84, "magnetic_order": "none"}, "notes_on_the_results": {"notes": ["Within 1.5 eV of the Fermi level the density of states, per eV and atom and averaged over about 0.1 eV, is highest (1.13) at −1.10 eV. It stays above half of that from −1.28 to −0.28 eV. Within 1.5 eV of the Fermi level it is lowest (0.28) at +0.25 eV.", "The remaining notes are on the crystal's structure and ground state.", "The crystal lies 84 meV per atom above another structure of this formula, one from OQMD in space group P6/mmm too but with its atoms arranged differently."]}, "run_times": {"this_property": ["Our DFT code, r²SCAN single point with density of states, 2 runs (12 atoms, 320 k-points, 1,764-point k-mesh for the density of states): 23 to 26 s each on 16 vCPUs (Intel Xeon).", "Of these, the runs added for the analysis of the shells (methods run: r²SCAN) used 6.9 vCPU-minutes.", "Of these, the runs added for the analysis of the Fermi level (methods run: r²SCAN) used 6.1 vCPU-minutes.", "A calculation may also rest on runs that weren't added for it."]}}